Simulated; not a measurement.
{"formula": "Y11Al2Ge8", "space_group": "I4/mmm", "property": "relaxed structure and formation energy", "method": {"name": "r²SCAN", "program": "dft", "known_error": "On alloys and other crystals with few anions or none in our tests, it missed measured formation enthalpies by 0.05 eV per atom and volumes by 1.5% on average. Its competing phases and elements may have used any of our builds. Put on one zero, their energies agreed within 0.13 meV per atom in nine of ten, but about one magnetic run in fifty ended in another state."}, "notes": ["A learned potential took the relaxation's first steps, and DFT finished it. No distortion of lower symmetry was looked for, except any that an order of spins or orbitals brings, so the crystal may be unstable against one.", "The hull is built from a list of measured and predicted phases of these elements, in the same method. Most of those were relaxed by a learned potential and then loosely by DFT, which in a few left the potential's cell as it was.", "In our tests the cohesive energies of 22 transition metals missed by 0.4 eV per atom on average, and a compound carries its elements' errors in proportion.", "The states at the Fermi level are averaged over about 0.1 eV.", "A label such as Y1 counts that element's sites, in the structure's order.", "The formation energy is relative to hcp Y (ferromagnetic in r²SCAN, unlike the real metal; the moments lower that metal by about 40 meV per Y atom), fcc Al and diamond Ge.", "Our list of phases has no other structure of this formula, so none was compared."], "structure": {"cell": {"a": 11.021, "c": 16.301}, "sites": [["Y", "4e", 0, 0, 0.335], ["Y", "8h", 0.1755, 0.1755, 0], ["Y", "16n", 0, 0.2521, 0.1909], ["Y", "16n", 0, 0.3306, 0.3987], ["Al", "8h", 0.3796, 0.3796, 0], ["Ge", "4d", 0, 0.5, 0.25], ["Ge", "4e", 0, 0, 0.1198], ["Ge", "8i", 0.3541, 0, 0], ["Ge", "16m", 0.206, 0.206, 0.3234]], "relaxed_in": "r²SCAN", "before_relaxation": {"source": "a calculated one from the Materials Cloud three-dimensional crystals database, as copied in the data set Massive Atomic Diversity", "space_group": "I4/mmm", "cell": {"a": 10.923, "c": 15.999}, "sites": [["Y", "4e", 0, 0, 0.3345], ["Y", "8h", 0.1745, 0.1745, 0], ["Y", "16n", 0, 0.2515, 0.1903], ["Y", "16n", 0, 0.3324, 0.3977], ["Al", "8h", 0.3771, 0.3771, 0], ["Ge", "4d", 0, 0.5, 0.25], ["Ge", "4e", 0, 0, 0.1157], ["Ge", "8i", 0.3551, 0, 0], ["Ge", "16m", 0.206, 0.206, 0.3252]]}}, "values": {"formation_energy_eV_per_atom": -0.924, "energy_above_hull_meV_per_atom": 20, "cohesive_energy_eV_per_atom": 4.9, "band_gap_eV": 0.0, "states_at_fermi_level_per_eV_per_atom": 0.37, "unenhanced_sommerfeld_coefficient_mJ_per_K2_per_mol_of_atoms": 0.86, "density_g_per_cm3": 5.41, "volume_Å3_per_atom": 23.57, "magnetic_order": "none", "dimensions_of_bonding": 3, "is_polar": false, "nearest_neighbours_Å": {"Al–Al": 2.65, "Ge–Ge": 2.76, "Y–Ge": 2.76}, "neighbours": {"Y1": "5 Ge (4 at 3.22 and 1 at 3.51 Å), 4 Al at 3.28 Å and 4 Y at 3.64 Å", "Y2": "6 Ge (2 at 2.76, 2 at 3.36 and 2 at 3.42 Å, the nearest two 179° apart) and 1 Al at 3.18 Å", "Y3": "7 Ge at 2.90 to 3.31 Å and 4 Y (1 at 3.50, 2 at 3.62 and 1 at 3.64 Å)", "Y4": "5 Ge (2 at 2.92, 2 at 2.97 and 1 at 3.06 Å), 2 Al at 3.14 Å and 4 Y (1 at 3.30, 1 at 3.50 and 2 at 3.62 Å)", "Al": "2 Al at 2.65 Å (90° apart), 7 Y (4 at 3.14, 1 at 3.18 and 2 at 3.28 Å) and 2 Ge at 3.17 Å", "Ge1": "8 Y (4 at 2.90 and 4 at 3.06 Å) [triangular dodecahedron]", "Ge2": "9 Y (4 at 3.01, 4 at 3.36 and 1 at 3.51 Å)", "Ge3": "8 Y (2 at 2.76, 4 at 2.97 and 2 at 3.31 Å) and 1 Ge at 3.22 Å", "Ge4": "1 Ge at 2.76 Å, 8 Y at 2.92 to 3.42 Å and 1 Al at 3.17 Å"}, "lowest_mixture_of_other_formulas": [{"formula": "Y4Ge3", "space_group": "I-43d", "share_of_atoms": 0.667, "formation_energy_eV_per_atom": -1.013, "structure_is_by_analogy": true}, {"formula": "YGe", "space_group": "Cmcm", "share_of_atoms": 0.191, "formation_energy_eV_per_atom": -0.977, "structure_is_from": "the Materials Project"}, {"formula": "YAl2", "space_group": "Fd-3m", "share_of_atoms": 0.143, "formation_energy_eV_per_atom": -0.581, "structure_is_from": "the Materials Project"}], "energy_above_that_mixture_meV_per_atom": 20}, "notes_on_the_results": {"notes": ["No lower state came from starting with parallel spins."]}, "run_times": {"relaxation_and_ground_state": ["The learned potential PET-MAD, first guess at the structure, which DFT may not use (42 atoms): 16 s on 4 vCPUs (AMD EPYC).", "r²SCAN single point (42 atoms, 2×2×2 k-mesh, spin-polarised): 51 s on 4 vCPUs (AMD EPYC).", "r²SCAN single point, 4 runs (42 atoms): from 17 s (75 k-points, light settings) to 43 s (75 k-points, spin-polarised, light settings) on 16 vCPUs (AMD EPYC), summing to 1.9 min.", "r²SCAN relaxation (42 atoms, 75 k-points, 7 steps): 38 s on 16 vCPUs (AMD EPYC).", "r²SCAN single point with band energies (42 atoms, 75 k-points, bands at 42 k-points): 41 s on 16 vCPUs (AMD EPYC).", "Together these used 56 vCPU-minutes."]}}